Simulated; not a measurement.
{"formula": "LaBTeO5", "space_group": "Pbca", "property": "spin–orbit splittings at the band edges", "method": {"name": "r²SCAN with spin–orbit coupling", "program": "dft", "known_error": "In our tests on 11 semiconductors with no atom heavier than tellurium, r²SCAN's split-off energies were typically 5% under the measured ones (in Carrier and Wei, arXiv:cond-mat/0403409), while its gaps are usually too narrow, and its spin splittings have had only one test against measurement (Sakano et al., arXiv:1205.3005)."}, "notes": ["The bands, and so the gap, were made self-consistent with spin–orbit coupling, with no atom moved.", "The crystal has an inversion, which with time reversal keeps every level twofold, so no band's spins are split.", "Coordinates of k are in the reciprocal axes of the conventional cell.", "The remaining notes are on the crystal's structure and ground state.", "The gap in r²SCAN is typically 20 to 30% too narrow, by our tests."], "values": {"r²SCAN_gap_without_the_coupling_eV": 4.37, "r²SCAN_gap_with_the_coupling_eV": 4.34, "valence_top_at": "Γ", "conduction_bottom_at": "near k = (0, 0.17, 0)", "valence_spin_splitting_meV": 0, "valence_spin_splitting_coefficient_α_eV_Å": 0, "conduction_spin_splitting_meV": 0, "conduction_spin_splitting_coefficient_α_eV_Å": 0}, "structure": {"cell": {"a": 6.984, "b": 11.632, "c": 10.807}, "sites": [["La", "8c", 0.0294, 0.1769, 0.0102], ["B", "8c", 0.2363, 0.2307, 0.246], ["Te", "8c", 0.0863, 0.5041, 0.8599], ["O", "8c", 0.0261, 0.6047, 0.0291], ["O", "8c", 0.14, 0.1245, 0.2319], ["O", "8c", 0.1623, 0.5055, 0.4179], ["O", "8c", 0.2188, 0.7318, 0.8616], ["O", "8c", 0.2331, 0.709, 0.6402]], "relaxed_in": "r²SCAN", "starting_structure": "a calculated one from the Open Quantum Materials Database"}, "ground_state": {"method": "r²SCAN", "program": "dft", "energy_above_hull_meV_per_atom": 0, "magnetic_order": "none"}, "notes_on_the_results": {"notes": ["Without the coupling, neither edge is a threefold level that lies clear of the other bands, so no split-off energy is given."]}, "run_times": {"this_property": ["r²SCAN+SOC single point with band energies (64 atoms, 12 k-points, with a search for the band edges over many further k-points): 93 s on 16 vCPUs (AMD EPYC)."]}}